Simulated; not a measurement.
{"formula": "PbTi2O5", "space_group": "Pmmn", "property": "orbital make-up of the electronic states", "method": {"name": "r²SCAN, with Löwdin's projections of the states", "program": "our DFT code", "known_error": "In our tests on 61 crystals, our DFT code and VASP agreed within 0.05 eV on a centre and 1 point on a share nine times in ten, but another choice of orbitals often changes a share by 10 to 60% of itself, and typically moves a centre by 0.1 eV, or by 0.3 for an early metal's d and 0.7 for a metal's p."}, "notes": ["Our DFT code projects the states on free atoms' orbitals, made orthogonal by Löwdin's method, and our own script averages over energy, so counts and shares are approximate.", "A shell's centre is the mean energy of the middle 80% of its filled states, over all its element's atoms, and its marks are the means around their 10% and 90% points. Its count includes its share of the bonds, so a formally empty shell has one too.", "What a shell has below the lowest energy that is counted, as in the 2s bands of N, O and F, is left out, so its count can be short.", "Energies are from the valence-band top, and states are counted down to −12 eV, or −17 for Pb 6s. A shell may have gaps between its marks, so its centre is a mean and needn't be a level. Weight in a distant band can pull a mark far out, and the centre too.", "The shares of the highest filled and the lowest empty state are means over any states that are degenerate with them. Those within 0.3 eV can differ, since a flatter band nearby can outweigh that state.", "The rest of the states lies in shells that aren't named, such as most elements' outer s, or in no orbital, as between the atoms. Most metals' empty p shells aren't projected on, so their neighbours' counts and shares take in part of that weight.", "These states are calculated without spin–orbit coupling, which would split Pb 6p.", "The remaining notes are on the crystal's structure and ground state.", "The gap in r²SCAN is typically 20 to 30% too narrow, by our tests."], "values": {"filled_shells": {"Pb 6s": {"electrons_per_atom": 1.9, "centre_eV": -5.11, "lower_mark_eV": -6.9, "upper_mark_eV": -0.4}, "Pb 6p": {"electrons_per_atom": 0.8, "centre_eV": -3.36, "lower_mark_eV": -4.4, "upper_mark_eV": -1.9}, "Ti 3d": {"electrons_per_atom": 2.0, "centre_eV": -3.22, "lower_mark_eV": -4.6, "upper_mark_eV": -1.5}, "O 2p": {"electrons_per_atom": 4.9, "centre_eV": -2.62, "lower_mark_eV": -4.4, "upper_mark_eV": -1.1}}, "shares_within_0.3_eV_of_the_valence_band_top_percent": {"O 2p": 64, "Pb 6s": 23, "Ti 3d": 9, "the rest": 3}, "shares_within_0.3_eV_of_the_conduction_band_bottom_percent": {"Ti 3d": 94, "O 2p": 5, "the rest": 1}, "shares_of_the_highest_filled_state_percent": {"O 2p": 64, "Pb 6s": 24, "Ti 3d": 10, "the rest": 1}, "shares_of_the_lowest_empty_state_percent": {"Ti 3d": 95, "O 2p": 4, "the rest": 1}}, "structure": {"origin_choice": 2, "cell": {"a": 3.744, "b": 11.586, "c": 5.072}, "sites": [["Pb", "2a", 0.25, 0.25, 0.1214], ["Ti", "4e", 0.25, 0.5954, 0.3965], ["O", "2b", 0.25, 0.75, 0.5317], ["O", "4e", 0.25, 0.0744, 0.4881], ["O", "4e", 0.25, 0.6158, 0.0638]], "relaxed_in": "r²SCAN", "starting_structure": "a calculated one, made by putting other elements into a structure from the Materials Project or the Crystallography Open Database and relaxing it with the learned potential PET-OMat"}, "ground_state": {"method": "r²SCAN", "program": "our DFT code", "energy_above_hull_meV_per_atom": 39, "magnetic_order": "none"}, "run_times": {"this_property": ["Our DFT code, r²SCAN single point with density of states (16 atoms, 105 k-points, 825-point k-mesh for the density of states): 22 s on 16 vCPUs (AMD EPYC)."]}}